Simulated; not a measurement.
{"material": "amorphous Ta₀.₉Lu₀.₁O₂.₄ on GaN", "family": "amorphous insulators on GaN and silicon carbide", "design": {"channel": "GaN", "host": "Ta", "guest": "Lu", "share": 0.1, "nitrogen": 0}, "what": "one cell of amorphous Ta₀.₉Lu₀.₁O₂.₄", "formula": "Lu3Ta27O72", "method": "Quenched from the melt with the learned potential PET-MAD, which also gave the vibrations, and relaxed with its cell in r²SCAN (our DFT code). The gap with vibrations is from one snapshot, so its difference from the gap at rest is noisy. A gap is at Γ. It passes over one filled level for every 20 anions, and up to as many empty ones that are spread over fewer than ten atoms. The optical permittivity is from r²SCAN in VASP.", "check_against_measurements": {"summary": "Barriers for holes were compared with 18 photoemission values from three groups, mostly of simple oxides on GaN. A change of insulator within one group's values was 0.63 eV off, against 1.03 eV for predicting no change, but among the metal oxides alone it was hardly better than predicting no change. Barriers for electrons failed the same check (1.6 eV off, no better than no change), and oxynitrides, the interface's own dipole and the other properties are unchecked.", "properties": {"barrier for holes": {"bar": "missed, with an error in a change of 0.63 eV, where 0.5 was allowed and predicting no change gives 1.03", "least_change_taken_as_resolved": "0.65 eV"}}, "failed": {"barrier for electrons": "an error in a change of 1.63 eV, against a bar of 0.50 and 1.60 for predicting no change"}}, "known_limit": "Against 12 measured cases on GaN and SiC, ten of this method's conduction edges were within about 0.8 eV, as often high as low. MgO's was about 3 eV too low, and that of an oxide of Al and Ti 1.5 eV too high. So a change in the barrier for electrons between insulators was no better than predicting none.", "caveats": ["By our own rule, a cell is partly crystallised if its cations' strongest Bragg peak is over half a perfect crystal's. Glassy ones have 0.15 to 0.4 of it, and some lie between.", "The hybrid's gaps of these glasses can miss those of real films by about 2 eV either way. Silica's is 9.9 eV against a measured 8.9 (Afanas'ev and Stesmans, 2000), and MgO's barriers on GaN are 2.3 eV for holes and 0.1 for electrons, against a measured 1.2 and 2.8 (Supardan and colleagues, 2019)."], "quench_ps": 14.4, "partly_crystallised": false, "density_g_cm3": 6.98, "optical_permittivity_zz": 3.863, "gap_ev": {"r2scan": 3.872, "hse06": 4.954, "dielectric_dependent_pbe0": 5.805, "dielectric_dependent_pbe0_with_vibrations": 5.672}, "cations": {"Lu": {"anions_around": 6.667, "median_bond_angstrom": 2.234}, "Ta": {"anions_around": 5.519, "median_bond_angstrom": 1.946}}, "largest_force_left_ev_angstrom": 0.023, "structure_from_learned_potential": {"lattice_angstrom": [[11.629, 0.0, 0.0], [0.0, 11.629, 0.0], [0.0, 0.0, 11.629]], "sites_fractional": [["Lu", 0.6199, 0.8522, 0.2607], ["Ta", 0.3119, 0.724, 0.3642], ["O", 0.2204, 0.1789, 0.236], ["O", 0.5638, 0.0289, 0.3171], ["Ta", 0.0809, 0.9019, 0.8952], ["O", 0.4342, 0.144, 0.7403], ["O", 0.8839, 0.1691, 0.6388], ["Ta", 0.8632, 0.7277, 0.3793], ["O", 0.216, 0.9004, 0.8029], ["O", 0.4586, 0.4308, 0.6453], ["Lu", 0.9026, 0.9217, 0.1547], ["O", 0.7299, 0.3756, 0.6951], ["O", 0.851, 0.2467, 0.8434], ["O", 0.0022, 0.0488, 0.8712], ["Ta", 0.3043, 0.3095, 0.1913], ["Ta", 0.087, 0.5395, 0.2619], ["O", 0.75, 0.4799, 0.9215], ["O", 0.2462, 0.5152, 0.684], ["O", 0.0707, 0.3046, 0.834], ["O", 0.349, 0.4669, 0.1181], ["Ta", 0.7455, 0.2465, 0.6022], ["O", 0.1999, 0.425, 0.2644], ["O", 0.3234, 0.7732, 0.9973], ["O", 0.2658, 0.9568, 0.5922], ["O", 0.1748, 0.7215, 0.6961], ["O", 0.4482, 0.8983, 0.729], ["O", 0.8393, 0.5759, 0.4376], ["O", 0.1882, 0.9676, 0.0031], ["Ta", 0.2346, 0.114, 0.5698], ["O", 0.483, 0.7511, 0.3562], ["Ta", 0.8089, 0.4336, 0.3541], ["Ta", 0.1976, 0.0215, 0.2877], ["O", 0.1038, 0.7203, 0.8936], ["Ta", 0.564, 0.0353, 0.7637], ["Ta", 0.3064, 0.8306, 0.6848], ["O", 0.6534, 0.1679, 0.7189], ["O", 0.1561, 0.0972, 0.4336], ["O", 0.9943, 0.596, 0.6871], ["O", 0.9728, 0.8519, 0.7638], ["Ta", 0.0775, 0.3903, 0.977], ["Ta", 0.1326, 0.5923, 0.7799], ["O", 0.623, 0.2071, 0.4915], ["O", 0.0628, 0.9763, 0.2311], ["O", 0.4095, 0.6846, 0.7285], ["Ta", 0.5078, 0.1565, 0.3892], ["O", 0.1947, 0.5256, 0.9389], ["O", 0.0192, 0.5002, 0.104], ["O", 0.95, 0.306, 0.0434], ["O", 0.7734, 0.722, 0.683], ["O", 0.6418, 0.4835, 0.3717], ["Ta", 0.3842, 0.5741, 0.6113], ["O", 0.1089, 0.1278, 0.6724], ["Ta", 0.4511, 0.4107, 0.9863], ["Ta", 0.9244, 0.7407, 0.6622], ["O", 0.3443, 0.6737, 0.2078], ["O", 0.6634, 0.015, 0.8924], ["Ta", 0.6078, 0.8951, 0.9903], ["O", 0.1861, 0.3173, 0.0602], ["O", 0.2528, 0.8723, 0.353], ["Ta", 0.3022, 0.6205, 0.0582], ["O", 0.6896, 0.7261, 0.3958], ["O", 0.4114, 0.2723, 0.0702], ["O", 0.8154, 0.8657, 0.3027], ["O", 0.5446, 0.3441, 0.8508], ["O", 0.8589, 0.0901, 0.1218], ["O", 0.3243, 0.7333, 0.5374], ["O", 0.723, 0.8973, 0.0986], ["Ta", 0.5676, 0.6172, 0.4206], ["O", 0.33, 0.3524, 0.8625], ["Ta", 0.7138, 0.3414, 0.8612], ["O", 0.5609, 0.6294, 0.5802], ["O", 0.2848, 0.2658, 0.6215], ["O", 0.642, 0.9392, 0.6665], ["O", 0.3878, 0.1098, 0.4792], ["O", 0.4556, 0.9876, 0.9317], ["O", 0.584, 0.4606, 0.062], ["O", 0.4966, 0.8743, 0.1126], ["O", 0.4311, 0.2701, 0.2994], ["O", 0.9452, 0.7882, 0.5069], ["O", 0.144, 0.6567, 0.1228], ["Ta", 0.3466, 0.9285, 0.0364], ["Ta", 0.8217, 0.2393, 0.1109], ["Lu", 0.5947, 0.7642, 0.7146], ["O", 0.6162, 0.7685, 0.8972], ["O", 0.3242, 0.9944, 0.1821], ["O", 0.6989, 0.2564, 0.009], ["O", 0.9625, 0.6792, 0.2633], ["O", 0.7885, 0.4997, 0.193], ["O", 0.9955, 0.5336, 0.892], ["O", 0.4152, 0.5676, 0.9462], ["Ta", 0.3988, 0.3026, 0.7323], ["Ta", 0.0058, 0.6487, 0.0153], ["O", 0.1726, 0.6347, 0.3668], ["O", 0.9929, 0.8309, 0.022], ["Ta", 0.9839, 0.177, 0.775], ["O", 0.975, 0.4457, 0.3286], ["Ta", 0.7108, 0.5714, 0.0786], ["O", 0.6369, 0.684, 0.1578], ["O", 0.4031, 0.5623, 0.4398], ["O", 0.8461, 0.6619, 0.029], ["O", 0.8137, 0.3346, 0.4804], ["O", 0.7871, 0.2891, 0.2588]]}, "structure_after_r2scan": {"lattice_angstrom": [[11.696, 0.26, -0.164], [0.26, 11.259, -0.247], [-0.164, -0.247, 11.869]], "sites_fractional": [["Lu", 0.6114, 0.8517, 0.2591], ["Ta", 0.3053, 0.7209, 0.3734], ["O", 0.2177, 0.1754, 0.2342], ["O", 0.5557, 0.0331, 0.3123], ["Ta", 0.0799, 0.905, 0.8968], ["O", 0.4417, 0.156, 0.7168], ["O", 0.8856, 0.1746, 0.6282], ["Ta", 0.8537, 0.7358, 0.3842], ["O", 0.2166, 0.907, 0.8087], ["O", 0.4725, 0.4238, 0.6361], ["Lu", 0.8881, 0.9178, 0.1516], ["O", 0.7226, 0.392, 0.6869], ["O", 0.8586, 0.2686, 0.8288], ["O", 0.0008, 0.0535, 0.8598], ["Ta", 0.3028, 0.3033, 0.1857], ["Ta", 0.0781, 0.5429, 0.2592], ["O", 0.7397, 0.4974, 0.9105], ["O", 0.28, 0.4958, 0.7051], ["O", 0.0792, 0.3044, 0.8275], ["O", 0.3551, 0.4616, 0.1239], ["Ta", 0.7463, 0.2582, 0.5929], ["O", 0.198, 0.4259, 0.2535], ["O", 0.3112, 0.7648, 0.0003], ["O", 0.2762, 0.96, 0.6026], ["O", 0.2101, 0.7066, 0.7157], ["O", 0.4584, 0.908, 0.7446], ["O", 0.8371, 0.5771, 0.4262], ["O", 0.1758, 0.9693, 0.0137], ["Ta", 0.2358, 0.1179, 0.568], ["O", 0.4761, 0.7528, 0.3587], ["Ta", 0.8099, 0.4256, 0.342], ["Ta", 0.1829, 0.022, 0.2924], ["O", 0.1066, 0.7208, 0.8931], ["Ta", 0.5759, 0.0473, 0.7434], ["Ta", 0.3182, 0.8374, 0.6998], ["O", 0.671, 0.1759, 0.7169], ["O", 0.1489, 0.1038, 0.4356], ["O", 0.0241, 0.588, 0.6826], ["O", 0.9779, 0.8454, 0.7589], ["Ta", 0.0754, 0.3823, 0.976], ["Ta", 0.1515, 0.5827, 0.788], ["O", 0.6191, 0.2115, 0.4929], ["O", 0.0477, 0.9779, 0.2338], ["O", 0.4316, 0.6861, 0.7328], ["Ta", 0.4998, 0.1615, 0.3926], ["O", 0.193, 0.5208, 0.9478], ["O", 0.0207, 0.5004, 0.0998], ["O", 0.959, 0.2946, 0.0386], ["O", 0.7842, 0.7022, 0.698], ["O", 0.647, 0.4876, 0.3522], ["Ta", 0.3979, 0.5763, 0.6132], ["O", 0.1095, 0.1275, 0.6656], ["Ta", 0.4531, 0.3991, 0.9909], ["Ta", 0.9288, 0.728, 0.6627], ["O", 0.3314, 0.6765, 0.2171], ["O", 0.6335, 0.0234, 0.8878], ["Ta", 0.5873, 0.9047, 0.9921], ["O", 0.192, 0.3069, 0.0519], ["O", 0.2361, 0.8718, 0.368], ["Ta", 0.2947, 0.6154, 0.0672], ["O", 0.6827, 0.7385, 0.4074], ["O", 0.419, 0.2604, 0.0748], ["O", 0.802, 0.8696, 0.2993], ["O", 0.5434, 0.3502, 0.8454], ["O", 0.8595, 0.0892, 0.0984], ["O", 0.3281, 0.7351, 0.5482], ["O", 0.7027, 0.9164, 0.1009], ["Ta", 0.5685, 0.6213, 0.4193], ["O", 0.3358, 0.3418, 0.8714], ["Ta", 0.7114, 0.3505, 0.8484], ["O", 0.5671, 0.628, 0.5782], ["O", 0.2732, 0.2745, 0.6211], ["O", 0.6481, 0.9308, 0.6552], ["O", 0.3821, 0.1111, 0.475], ["O", 0.4325, 0.9975, 0.9655], ["O", 0.5877, 0.4603, 0.0589], ["O", 0.4905, 0.8536, 0.1109], ["O", 0.4246, 0.2759, 0.3029], ["O", 0.9317, 0.7912, 0.5162], ["O", 0.1347, 0.6652, 0.1237], ["Ta", 0.3342, 0.9217, 0.0545], ["Ta", 0.826, 0.2461, 0.1043], ["Lu", 0.6081, 0.7603, 0.722], ["O", 0.6175, 0.7706, 0.9038], ["O", 0.3158, 0.9732, 0.2039], ["O", 0.7121, 0.2657, 0.9926], ["O", 0.9591, 0.6834, 0.2739], ["O", 0.7979, 0.4626, 0.1685], ["O", 0.9976, 0.5313, 0.8883], ["O", 0.4072, 0.5603, 0.9563], ["Ta", 0.3903, 0.3198, 0.7284], ["Ta", 0.0061, 0.6521, 0.0095], ["O", 0.1706, 0.6311, 0.3705], ["O", 0.9818, 0.8377, 0.0109], ["Ta", 0.9869, 0.1811, 0.7635], ["O", 0.975, 0.4416, 0.3192], ["Ta", 0.7165, 0.5643, 0.0751], ["O", 0.654, 0.6759, 0.1725], ["O", 0.4091, 0.5608, 0.4426], ["O", 0.8496, 0.6629, 0.0418], ["O", 0.8117, 0.3407, 0.4742], ["O", 0.7936, 0.2695, 0.2597]]}, "run_times": ["r²SCAN and HSE06 on the channel's crystal in our DFT code (4 atoms): 11 s on 16 vCPUs (Intel Xeon).", "melt, quench and vibrations of the glass with PET-MAD, 6 runs (102 atoms): 1,848 to 4,160 s each on 4 vCPUs (AMD EPYC).", "r²SCAN relaxation of the glass in our DFT code, 6 runs (102 atoms): 271 to 751 s each on 16 vCPUs (Intel Xeon).", "levels of the glass in our DFT code, once with HSE06 and twice with dielectric-dependent PBE0, 6 runs (102 atoms): 366 to 1,119 s each on 16 vCPUs (Intel Xeon).", "melt and quench of the insulator on the channel with PET-MAD, 10 runs (279 atoms): 1,160 to 2,276 s each on 16 vCPUs (AMD EPYC).", "r²SCAN relaxation of the stack in our DFT code, 10 runs (369 atoms): 397 to 1,451 s each on 16 vCPUs (Intel Xeon)."]}